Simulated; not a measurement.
{"formula": "Ag4Al", "space_group": "I4/m", "property": "plasma frequency and Fermi velocity", "method": {"name": "r²SCAN", "program": "The DFT code and BoltzTraP2 26.3.1", "known_error": "In our tests on 28 metals, its plasma frequencies missed the measured ones by 13% in the median and were mostly too high, most of all in the magnets Fe and FeSn, at 1.7 and 2.6 times the measured."}, "notes": ["BoltzTraP2 interpolated the bands from 914 irreducible k-points. The sums over the Fermi surface are at 300 K, without spin–orbit coupling. The plasma frequency is Drude's, unscreened. All electrons are taken to have one mean free path λ, which isn't calculated. Correlations that make electrons heavier are left out."], "values": {"plasma_frequency_eV": 8.38, "rms_fermi_velocity_1e5_m_per_s": 12.7, "resistivity_times_mean_free_path_1e-16_ohm_m2": 9.22, "lowest_plasma_frequency_eV": 8.37, "highest_plasma_frequency_eV": 8.4, "resistivity_times_mean_free_path_along_best_axis_1e-16_ohm_m2": 9.1, "resistivity_times_mean_free_path_along_worst_axis_1e-16_ohm_m2": 9.28}, "structure": {"cell": {"a": 6.389, "c": 4.11}, "sites": [["Ag", "8h", 0.2016, 0.3944, 0], ["Al", "2a", 0, 0, 0]], "relaxed_in": "r²SCAN", "starting_structure": "a calculated one from the Alexandria database"}, "ground_state": {"method": "r²SCAN", "program": "dft", "energy_above_hull_meV_per_atom": 36, "magnetic_order": "none"}, "notes_on_the_results": {"notes": ["The plasma frequency is 8.37 eV in the ab plane and 8.40 along c, with a root mean square of 8.38. On their own k-mesh, these sums have 0.28 states per eV and atom at the Fermi level.", "The resistivity times λ is 9.28 × 10⁻¹⁶ Ω m² in the ab plane and 9.10 along c, with a harmonic mean of 9.22.", "The remaining notes are on the crystal's structure and ground state.", "The crystal lies 36 meV per atom above another structure of this formula, one built by analogy with a form of Au₄Al, in space group P2_13."]}, "run_times": {"this_property": ["r²SCAN single point with band energies, 4 runs (5 atoms, 640 k-points): from 15 s (bands at 125 k-points) to 26 s (bands at 320 k-points) on 4 vCPUs (Intel Xeon), summing to 85 s.", "r²SCAN single point with band energies (5 atoms, 640 k-points, bands at 914 k-points): 11 s on 16 vCPUs (Intel Xeon).", "BoltzTraP2, band interpolation and Boltzmann transport, 3 runs (5 atoms, 4 bands): from 8 s (352 irreducible k-points) to 14 s (914 irreducible k-points) on 4 vCPUs (AMD EPYC), summing to 32 s.", "Together these used 11 vCPU-minutes."]}}